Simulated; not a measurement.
{"formula": "Cs3HgBr5", "space_group": "Pnma", "property": "effective masses", "method": {"name": "r²SCAN+rVV10 without spin–orbit coupling or phonons, as the bare bands' conductivity masses, averaged over each edge's carriers at 300 K", "program": "The DFT code and BoltzTraP2 26.3.1", "known_error": "We have no test on bands as narrow as its holes', whose masses depend strongly on the functional, and whose real carriers often hop as small polarons, while in our tests the electrons' masses of 12 semiconductors were 8% off HSE06's."}, "notes": ["A carrier's mass is the harmonic mean over directions.", "The distance to the next band is the least at one k-point, among the states within 0.1 eV of the edge.", "A density-of-states mass gives the effective density of states at 300 K, and can lie under the conductivity mass where a band isn't parabolic.", "Spin–orbit coupling on its heavy atoms can change the masses markedly.", "The remaining notes are on the crystal's structure and ground state.", "The gap of a halide in r²SCAN+rVV10 is typically 25 to 35% too narrow, by our tests.", "With spin–orbit coupling a gap in r²SCAN+rVV10 is usually too narrow, so it needn't be nearer the real one than the gap without."], "caution": "The crystal's structure or ground state is in some doubt; see the notes after the results.", "values": {"electron_mass_mₑ": 0.67, "electron_masses_by_direction_mₑ": {"along b": 0.5, "along a": 0.78, "along c": 0.85}, "electron_density_of_states_mass_mₑ": 0.65, "effective_density_of_conduction_states_at_300_K_per_cm3": 1.3e+19, "conduction_bottom_at": "Γ", "distance_to_the_next_conduction_band_eV": 0.18, "hole_mass_mₑ": 7.2, "hole_masses_by_direction_mₑ": {"along c": 3.8, "along a": 11, "along b": 16}, "hole_density_of_states_mass_mₑ": 5.0, "effective_density_of_valence_states_at_300_K_per_cm3": 2.8e+20, "valence_top_at": "Γ", "distance_to_the_next_valence_band_eV": 0.0}, "structure": {"cell": {"a": 9.189, "b": 11.205, "c": 13.847}, "sites": [["Cs", "4c", 0.0756, 0.25, 0.0511], ["Cs", "8d", 0.0786, 0.0162, 0.3308], ["Hg", "4c", 0.1996, 0.25, 0.6113], ["Br", "4c", 0.1226, 0.25, 0.7939], ["Br", "4c", 0.321, 0.25, 0.2619], ["Br", "4c", 0.4557, 0.25, 0.9944], ["Br", "8d", 0.188, 0.545, 0.0641]], "relaxed_in": "r²SCAN+rVV10", "starting_structure": "a measured one from the Crystallography Open Database"}, "ground_state": {"method": "r²SCAN+rVV10", "program": "dft", "energy_above_hull_meV_per_atom": 0, "magnetic_order": "none"}, "notes_on_the_results": {"notes": ["The remaining notes are on the crystal's structure and ground state.", "The ground state's band edges weren't searched for again with spin–orbit coupling, so its gap with that may be too wide."]}, "run_times": {"this_property": ["r²SCAN+rVV10 single point with band energies, 6 runs (36 atoms, 8 k-points): from 20 s (bands at 16 k-points) to 3.1 min (bands at 320 k-points) on 16 vCPUs (AMD EPYC), summing to 9.2 min.", "BoltzTraP2, band interpolation and Boltzmann transport (36 atoms, 20 bands, 209 irreducible k-points): 10 s on 4 vCPUs (AMD EPYC).", "Together these used 2.5 vCPU-hours."]}}